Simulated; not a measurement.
{"film": "amorphous In–Sc oxide (In:Sc = 5:1)", "defect": "one added H", "series": "Added H atoms in amorphous In–Sc oxide (In:Sc = 5:1), from site to site", "method": "Plane-wave PAW DFT in our DFT code, at the one k-point (¼, ¼, ¼) and at the film's own fixed lattice. r²SCAN found the structures, with the middle of a smooth cutoff at 330 eV in the searches and then at 540 eV. HSE06, DD-PBE0 and HISS are single points at those structures, at 510 eV. DD-PBE0 has 1/ε∞ = 0.246 of exact exchange, by the film's calculated ε∞, and HISS is a double range-separated hybrid. An even number of electrons was relaxed without spin, and then tested for a lower magnetic state in r²SCAN, but in the hybrids only at saddles with a narrow gap. \"HSE06, relaxed\" is no single point, but has each structure converged again in HSE06. At each charge DFT relaxed starting structures about the site, and for a full shell that stayed there a learned potential proposed more. The lowest form at the site was taken, which needn't be the lowest in the cell. Where hops were searched, it then settled, step by step, into any lower minimum that it reaches with its electrons kept, either over less than 0.2 eV or, if that minimum is no hop away, by a way no higher than its lowest hop. Values are for the settled form unless they say otherwise. H was searched throughout one sphere, of radius 3.5 Å about an O, so its forms lie at different places. At +1 it's a hydroxyl. At −1 it was searched as H⁻ on metal, and separately as a hydroxyl beside two electrons that metals trap within 4.2 Å of the H, and a level takes the lower of those in each method unless it says otherwise. That second search mostly began by drawing two metals together as the O between them made way, or by making room for a lone pair on any Sn, Sb or Ge. It had no learned potential, hops or settling, so how fast its form arises is unknown, and charge 0 wasn't started from it. A formation energy has the Fermi level at the conduction edge, counts O from ½O₂ and H from ½H₂ at rest, and has Kumagai and Oba's correction for a charge's images. A level (q/q′) is the Fermi level at which those charges tie. Levels are counted from the same method's conduction edge in the perfect cell, with its atoms at rest, so a negative one is in the gap and a positive one in the band. That edge is at Γ, from a 2×2×2 mesh. Electrons that spread over more than a quarter of the atoms are the band's, and give no value. Atoms' shares and charges, lengths and harmonic wavenumbers are r²SCAN's. A free energy adds the ideal gas and three modes for each atom that comes or goes, and no other change in the film's vibrations or edges. To see whether the glass itself had relaxed, each full shell's form was undone, with any missing O put back in the best of up to 25 holes. A form one hop away wasn't, and may include such a gain. It's the end of one of the lowest few hops, and others may end lower. A metal counts as bonded to O and to H within 2.65 and 2.45 Å for In and 2.7 and 2.5 Å for Sc. A bond to O is broken or made if it passes that by 0.15 Å on both sides. Coordinates are in Å from the O, the vacant site, the H or the middle of two H.", "film's_making": "The film is modelled by 6 cubic and periodic cells of 150 atoms, with no surface and no hydrogen of their own. They're fully oxidised (In at +3, Sc at +3), so no cation dopes them, and they have no carriers. A learned potential cooled each from a melt, at 30 K/ps from 1,900 to 700 K, at no pressure. Its cations began mixed at random, and cells so small can't show whether they would separate. 2 more of this film's cells were dropped for beginning to crystallise. r²SCAN relaxed the cells to zero pressure, though a cube keeps a shear stress, mostly of 1 to 2 GPa, and aged them: it put a vacancy (neutral, and +2) or a proton at each O, or a hydride beside each metal atom, relaxed, undid that and relaxed again, and kept forms that were over 0.04 eV lower with no O–O or metal–metal bond. A wider search can still find lower ones. A sputtered or ALD film isn't made so, and its structure may differ.", "known_errors": "A random sample of defects was repeated, across some tens of amorphous oxides of In or Sn with various other cations. At the same structures, 34 r²SCAN levels differed in VASP by 0.03 eV, and 70 formation energies by 0.05 (root mean squares; 2 and 4% of the gap). From each method's conduction edge, 136 levels lay on average 0.53 eV higher in r²SCAN than in the RPA with G₀W₀'s edge, and 0.38 higher in HSE06 (20 and 14% of G₀W₀'s gap). DD-PBE0's and HISS's differed from the RPA's by 2 and 4% of it (root mean squares), though their gaps are 19 and 23% wider. None of those was a one-electron level, or that of a hydroxyl's own search. At 16 sites in ten oxides with other cations than In, Ga and Zn, about 50% more starts were added to r²SCAN's search for a hydroxyl at −1. Fourteen kept their energy within 0.05 eV. One came out 0.09 eV higher, and one 0.74 lower, which lowers its level by about a third of r²SCAN's gap. The following tests are of the same methods in amorphous In–Ga–Zn oxides. At 34 sites r²SCAN's search was repeated with twice the effort and another seed. Of their 60 forms, 49 kept their energy within 0.05 eV. Seven came out lower, by up to 0.4 eV (about 30% of r²SCAN's gap), and four higher, by up to 0.75. Forms in five compositions were relaxed again in cells eight times as large, in r²SCAN at the lower cutoff and with no new search. Some bare vacancies then gave their electrons to the band, and fell by 0.4 to 1.5 eV (30% of r²SCAN's gap or more), so the small cell can hold forms that a film wouldn't. They were all three neutral ones whose filled level lay within 0.3 eV of the conduction edge, three of 13 from there to 0.7, and seven of nine at +1 within 0.6, but none of 13 deeper forms. With electrons kept at the defect, 39 levels moved by 0.05 eV (root mean square; 4% of that gap), and 81 formation energies by 0.06, but 20 others, in which more than five atoms move over 0.5 Å, by 0.18 (15%). Those tests were made before the hydroxyl was searched at −1. With about twice the starts its energy stayed within 0.05 eV at 17 of 24 sites, fell at six, by up to 0.3 eV (about 25% of r²SCAN's gap), and rose at one, by 0.4. A site then also starts from the whole cell's other minima, which lowered about one in eight, by a median of 0.3 eV and up to 1.2. Others may be missed by as much. In cells eight times as large, 20 forms with two electrons trapped beside one H were relaxed again too. Five of the nine whose filled level lay over r²SCAN's conduction edge or within 0.3 eV of it gave them to the band, but none of 11 deeper ones. With their electrons kept, their levels moved by 0.05 eV (root mean square; 3% of r²SCAN's gap). With the hydroxyl, 13 r²SCAN levels differed in VASP by 0.02 eV (2% of the gap), and 11 lay on average 0.57 eV over the RPA's, HSE06's 0.36 over, DD-PBE0's 0.04 under and HISS's 0.06 over (19, 12, 1 and 2% of G₀W₀'s gap). The correction for images puts its whole charge at the H, which by a model of two point charges lowers its level by about 0.02 eV.", "lab_check": "Nothing that this method gives for defects in this film has been checked against measurements. Against six measured amorphous oxides with Sn or Mg, HSE06's gaps were on average 31% too narrow, and HISS's and DD-PBE0's 12 and 15% off (root mean squares). What follows is of the same method in oxides of In, Ga and Zn alone. We found no measured thermodynamic level or formation energy of this defect in an amorphous film, so those and their trends with composition are unchecked. r²SCAN and HSE06 make H a shallow donor in crystalline ZnO, In₂O₃ and β-Ga₂O₃, as H or muonium is observed to be, while DD-PBE0 and HISS put its (+1/−1) level 0.3 eV under β-Ga₂O₃'s conduction edge. In dense amorphous InGaZnO₄ each method makes the lowest H⁺ stabler than the lowest H⁻ up to the conduction edge, in all eight cells, and in HSE06 no neutral atom was stable at any of 58 sites, as measured carriers and muons imply. A hydroxyl beside two trapped electrons, which was searched after that check, is stabler than the cell's lowest H⁺ at the edge in one of them in DD-PBE0 and HISS, and in none in r²SCAN or HSE06. With no bar set, H⁻'s filled level there (at the 50 or so sites where it stood out from the valence band) was on average 27% shallower in HSE06 than a measured state that grows with H but may be OH's, and 3 to 6% deeper in HISS and DD-PBE0. Five of hydrogen's harmonic wavenumbers in crystalline ZnO and In₂O₃ were 5.3% from measured ones in r²SCAN (root mean square, with the stretches' anharmonicity taken out), which just misses our bar of 5%. HSE06's gap of amorphous InGaZnO₄ is 21% under measured ones, and DD-PBE0's and HISS's are 8 to 9% over.", "cell": {"atoms": "In50 Sc10 O90", "side_Å": 12.54, "film's_density_g/cm³": 6.45}, "site": "cell 3, site 141, an O that was chosen at random, apart from its cell's others", "cell's_gap_eV": {"r²SCAN": 1.25, "HSE06": 2.21, "DD-PBE0": 2.87, "HISS": 3.13, "HSE06, relaxed": 2.26}, "calculated_static_permittivity_in_the_correction": 18.0, "charges": [{"charge": "+1", "starting_structures": "56, of which 5 went to another place or bonding", "hydrogen_is": "a hydroxyl", "hydrogen": [{"nearest_O_Å": 1.011, "next_O_Å": 1.61, "between_those_O_Å": 2.62, "nearest_O's_metals": "Sc at 2.14 Å (6 O), Sc at 2.20 Å (6 O), In at 2.32 Å (5 O)", "Bader_charge_e": 0.61}], "from_the_chosen_site_Å": 1.27, "film's_change": {"furthest_move": "O by 0.26 Å"}, "atoms_within_3.5_Å_xyz": "H 0.00 0.00 0.00; O 0.96 -0.08 -0.31; O -1.54 0.04 0.48; In 1.81 -0.38 1.83; Sc 1.48 -2.09 -0.83; Sc 1.12 0.79 -2.33; In -1.94 1.76 -0.72; In -2.09 -1.97 -0.23; O -0.96 1.25 -2.54; O 1.33 -2.37 1.30; In -1.53 -0.08 2.70; O 1.82 1.68 1.90; O -0.32 -2.99 -0.86; O 1.05 2.79 -1.42; O 1.09 -1.48 -2.81; O 0.38 -0.91 3.27", "H's_wavenumbers_cm⁻¹": [2804, 1191, 1010], "formation_energy_eV": {"r²SCAN": -1.07, "HSE06": -1.0, "DD-PBE0": -0.71, "HISS": -0.72, "HSE06, relaxed": -0.98}, "of_which_the_images'_correction_in_r²SCAN_eV": 0.08, "to_add_for_a_free_energy_eV": {"for its H, against 0.05 bar of H₂": {"100 °C": 0.43, "250 °C": 0.55}}}, {"charge": "0", "searched_without": "any start from the hydroxyl beside trapped electrons, which with one electron may be a form too, and the lowest", "starting_structures": "2, of which 2 gave electrons to the conduction band", "no_form": "r²SCAN found none here, and the hybrids weren't tried."}, {"charge": "−1", "searched_as": "H⁻ on metal", "starting_structures": "45, of which 9 went to another place or bonding and 16 gave electrons to the conduction band", "hydrogen_is": "H on metal", "hydrogen": [{"nearest_O_Å": 2.579, "its_metals": "In at 1.84 Å (5 O), In at 2.40 Å (5 O)", "Bader_charge_e": -0.48}], "from_the_chosen_site_Å": 5.34, "film's_change": {"furthest_move": "O by 1.06 Å", "move_over_0.5_Å": "1 O and 1 In", "bonds_broken": "1 In–O", "bonds_made": "1 In–O"}, "atoms_within_3.5_Å_xyz": "H 0.00 0.00 0.00; In 1.07 1.41 0.49; In -1.56 -1.60 -0.88; O -0.67 -2.29 0.98; O -2.58 -0.24 0.42; O 2.32 -0.20 1.45; O -0.57 2.67 -0.28; O -0.91 -0.55 -2.55; In 1.53 -2.19 0.80; O 2.11 1.17 -1.40; O 1.45 -2.03 -1.36; In 1.22 -0.36 -2.58; O 0.65 1.71 2.62; In -2.62 1.95 0.39; In -2.14 -1.30 2.17; In -1.13 2.08 -2.40", "H's_wavenumbers_cm⁻¹": [1477, 699, 598], "highest_filled_Kohn–Sham_level_with_over_8%_on_H,_where_near_or_over_the_valence_edge_eV": {"r²SCAN": -1.33, "HSE06": -2.05, "DD-PBE0": -2.71, "HISS": -2.81, "HSE06, relaxed": -2.11}, "formation_energy_eV": {"r²SCAN": 1.29, "HSE06": 1.23, "DD-PBE0": 0.92, "HISS": 0.93, "HSE06, relaxed": 1.19}, "of_which_the_images'_correction_in_r²SCAN_eV": 0.07, "to_add_for_a_free_energy_eV": {"for its H, against 0.05 bar of H₂": {"100 °C": 0.29}}}, {"charge": "−1", "searched_as": "a hydroxyl beside two trapped electrons", "starting_structures": "78, of which 46 gave electrons to the conduction band, 5 trapped their charge elsewhere in the film and 8 went to another place or bonding", "hydrogen_is": "a hydroxyl", "hydrogen": [{"nearest_O_Å": 0.996, "next_O_Å": 1.73, "between_those_O_Å": 2.71, "nearest_O's_metals": "Sc at 2.17 Å (7 O), In at 2.25 Å (6 O), Sc at 2.26 Å (6 O)", "Bader_charge_e": 0.58}], "trapped_electrons": {"of_the_highest_filled_level": "In with 4 O has 25% (and gains 0.74 e), In with 4 O has 14% (and gains 0.37 e)", "closest_of_those_metals": "In–In at 2.97 Å, against 3.65 in the perfect film"}, "from_the_chosen_site_Å": 3.12, "film's_change": {"furthest_move": "O by 1.70 Å", "move_over_0.5_Å": "2 O", "bonds_broken": "3 In–O", "bonds_made": "3 In–O and 1 Sc–O"}, "atoms_within_3.5_Å_xyz": "H 0.00 0.00 0.00; O -0.25 -0.96 0.01; O 0.09 1.71 0.20; In -1.23 -0.57 -1.99; Sc -1.60 -0.72 1.69; O 2.34 -0.49 0.57; O 0.60 0.53 -2.33; O -2.45 0.35 -0.49; Sc 1.43 1.31 1.69; Sc 1.23 -1.91 1.41; O 0.52 -0.34 2.62; In 2.18 -0.77 -1.62; Sc -1.93 2.17 0.38; In 1.40 2.36 -1.34; O -1.86 1.22 2.18; O -0.70 -2.71 1.92", "H's_wavenumbers_cm⁻¹": [3085, 1221, 988], "trapped_electrons'_Kohn–Sham_level_eV": {"r²SCAN": -0.3, "HSE06": -0.78, "DD-PBE0": -1.41, "HISS": -1.24, "HSE06, relaxed": -0.91}, "formation_energy_eV": {"r²SCAN": 1.71, "HSE06": 1.59, "DD-PBE0": 1.29, "HISS": 1.48, "HSE06, relaxed": 1.53}, "of_which_the_images'_correction_in_r²SCAN_eV": 0.06, "to_add_for_a_free_energy_eV": {"for its H, against 0.05 bar of H₂": {"100 °C": 0.45}}, "relaxed_at_+1,_in_r²SCAN_at_the_lower_cutoff": {"over_the_form_given_at_+1_eV": 0.93, "film's_furthest_atom_from_its_first_place_Å": 0.67}}], "level_(+1/−1)_from_the_conduction_edge_eV": {"r²SCAN": 1.18, "HSE06": 1.12, "DD-PBE0": 0.81, "HISS": 0.83, "HSE06, relaxed": 1.08}, "that_level_with_each_form_at_−1_eV": {"searched as H⁻ on metal": {"r²SCAN": 1.18, "HSE06": 1.12, "DD-PBE0": 0.81, "HISS": 0.83, "HSE06, relaxed": 1.08}, "searched as a hydroxyl beside two trapped electrons": {"r²SCAN": 1.39, "HSE06": 1.3, "DD-PBE0": 1.0, "HISS": 1.1, "HSE06, relaxed": 1.25}}, "stable_charge_at_the_conduction_edge,_before_any_hop": {"r²SCAN": "+1", "HSE06": "+1", "DD-PBE0": "+1", "HISS": "+1", "HSE06, relaxed": "+1"}, "those_methods_agree_on_it": true, "notes": ["In the first form at −1, it settled outside the places or the bonding that were searched, and the values are for where it went.", "In the second form at −1, in r²SCAN, the highest filled level lies over the conduction edge or within 0.3 eV of it, so in a larger cell the band may take its electrons.", "In the second form at −1, a start whose charge was trapped further off, and so doesn't count as this defect's, lay 0.1 eV lower in the search."], "note_on_the_runs": "A run of rough relaxations has up to four, with the time of all and the steps of the longest.", "run_times": ["rough r²SCAN relaxations of a search, in our DFT code, 55 runs (150 to 151 atoms): 79 to 2,473 s each on 4 vCPUs (AMD EPYC, AMD EPYC 9755, Intel Xeon).", "relaxations with a learned potential, and not DFT, 2 runs (151 atoms): 3 to 5 s each on one shared H100.", "r²SCAN relaxation and single point, in our DFT code, 4 runs (150 to 151 atoms): 187 to 271 s each on 8 vCPUs (AMD EPYC).", "single points in HSE06, DD-PBE0, HISS, with the search for lower states, in our DFT code, 3 runs (151 atoms): 39 to 60 s each on one H100.", "HSE06 relaxation and single point, in our DFT code, 3 runs (151 atoms): 23 to 31 s each on one H100.", "r²SCAN force constants by finite differences, in our DFT code, 3 runs (151 atoms): 251 to 508 s each on 8 vCPUs (AMD EPYC 9755, Intel Xeon 6975P-C).", "the molecule H₂ in each method, in our DFT code (2 atoms): 141 s on 8 vCPUs (AMD EPYC).", "single points in HSE06, DD-PBE0, HISS, with the search for lower states, in our DFT code (150 atoms): 983 s on 16 vCPUs (Intel Xeon 6975P-C).", "HSE06 relaxation and single point, in our DFT code (150 atoms): 537 s on 16 vCPUs (Intel Xeon 6975P-C).", "single points in r²SCAN, HSE06, DD-PBE0, HISS, with the search for lower states, in our DFT code (150 atoms): 2,022 s on 32 vCPUs (AMD EPYC).", "single points in HSE06, with the search for lower states, in our DFT code (150 atoms): 663 s on 32 vCPUs (AMD EPYC)."]}